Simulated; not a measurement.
{"property": "cleavage", "host": "FeAl", "host_structure": "B2", "plane": "(1 1 1)", "series": ["The cleavage of B2 FeAl", "The cleavage of B2 crystals on (1 1 1)"], "definition": "The work of separation is the energy to part the crystal at a cut, per unit area, and so is the sum of the two new faces' energies. The rigid one moves the two sides apart with no atom relaxed, and the traction is its slope with the opening. The cut is the one with the lowest relaxed work that was found in the plane's own cell, and the lowest work also counts any wider cell that was searched. Griffith's toughness is the stress intensity at which a sharp mode-I crack on this plane releases the lowest work, by anisotropic elasticity in plane strain. It is given as a range over the directions of the crack's front. It leaves out lattice trapping and plastic flow, so a ductile metal's real toughness is far higher. The z axis is the plane's normal, so a slab's upper face is (1 1 1).", "method": "r²SCAN in VASP 6.6.1 (a patched build), on 20 atoms that are 16.4 Å thick, in a cell of 4.02 × 4.02 Å at 60°, with about 12.5 Å of vacuum once they're apart. The learned potential PET-MAD ranked 2 cuts of the plane's own cell, and searched the lowest for other forms, in 116 relaxations from shakes and bursts of heat. It searched 1 doubled cell likewise, for reconstructions and stepped cuts, in 384 more. r²SCAN then relaxed the starts that are listed, and every value and structure here is DFT's. No atom was added or removed, and a reconstruction of a longer period would be missed. Proposed forms in which a layer peels off were left out, since in a metastable crystal they begin another phase. So were clean faces on which the search's heat or hard shakes had put an atom on another element's site, or sunk one metal below another, which takes diffusion. The slab's middle, with 6 of its atoms, was held as in the crystal. The rest was relaxed on 49 k-points, and the energy is on 144 k-points, with Methfessel–Paxton smearing of 0.2 eV and, where its faces differ, a dipole correction. A relaxation had that only if the slab has a gap and its two vacuum levels differ by over 1 eV. The closed cell has the same points in the plane, and its cut was opened by lengthening its third vector, with fewer points along that as it opens, which can move the curve's tail by up to 3% of the work. All values are from plane waves to 600 eV and the PAW datasets Fe_sv_GW and Al. Stresses were corrected for the basis's Pulay stress. The clean cells were run without spin. PBEsol, RPBE and r²SCAN+rVV10 repeated the key energies, and the traction at r²SCAN's peak, as single points on its structures, strained to their own lattices, but for r²SCAN+rVV10, which is on r²SCAN's. The other functionals had the starting moments of r²SCAN's magnetic states, and tried no others. Bader's charges are from critic2. Neighbours are listed out to 3.00 Å, or to 1.22 times the nearest one's distance if that is more, and gaps are those on the k-mesh. There is no spin–orbit coupling, zero-point motion or temperature.", "known_errors": "The main method missed its check against published measurements, most of them taken from abstracts or at second hand: Griffith's toughness was off by 64% (1.3 MPa√m) at the median of 12 measured planes of metallic crystals, and too low in 9, as plastic flow adds to the real one, and the order was right in 60% of the pairs whose measurements differ by over 30%. The plane of lowest toughness was one that is seen to cleave most readily in 36 of 47 crystals. In a sample of planes, a finer k-mesh or a thicker slab moved the work by under 1%, but by 3% where a face reconstructs deeply. Single points in a second code, our DFT code, on the same structures gave most works within 2%, and all within about 4%. With dispersion a slab still attracts its images: twice the vacuum raised such functionals' works by up to 0.013 J/m², which is 3% of a layered crystal's. A harder search of the wider cells was then added wherever a wider form competes, except in metallic elements, but such a plane may have a still lower one. The traction is that of the cut of the lowest rigid work, and on the learned potential another cut's peak is over 10% lower in 4% of planes.", "doubts": ["r²SCAN gives the unstrained FeAl moments of up to 0.84 μB, which lower it by 41 meV an atom. It isn't a ferromagnet, so that was taken as the functional's error, and its own atoms were given no moments."], "rigid_work_of_separation_J_per_m2": {"r2SCAN": 6.87, "PBEsol": 6.85, "RPBE": 5.75, "r2SCAN+rVV10": 7.4}, "relaxed_work_of_separation_J_per_m2": {"r2SCAN": 6.59, "PBEsol": 6.61, "RPBE": 5.55, "r2SCAN+rVV10": 7.11}, "relaxed_work_of_separation_in_a_wider_cell_J_per_m2": {"r2SCAN": 5.59, "PBEsol": 5.67, "RPBE": 4.75, "r2SCAN+rVV10": 6.11}, "agreement_on_the_lowest_work": "The methods span 1.36 J/m², or 25% of their mean size.", "peak_traction_GPa": {"r2SCAN": 39.8, "PBEsol": 38.1, "RPBE": 32.9, "r2SCAN+rVV10": 40.9}, "agreement_on_the_traction": "The methods span 8 GPa, or 21% of their mean size.", "opening_at_the_peak_r2SCAN_ang": 0.65, "Griffith_toughness_r2SCAN_MPa_sqrt_m": [1.35, 1.37], "stiffness_along_the_normal_r2SCAN_GPa": 416, "cut": {"bonds_broken_in_the_cell": "6 Fe–Al of 2.46 Å, 3 Al–Al of 2.84 Å, 3 Fe–Fe of 2.84 Å", "outermost_atoms": "1 Fe on the upper face and 1 Al on the lower", "gap_between_its_atomic_planes_ang": 0.82, "bonds_broken_per_nm2": 85.9, "rigid_work_per_broken_bond_r2SCAN_eV": 0.5}, "perfect_crystal_r2SCAN": {"space_group": "Pm-3m (221)", "conventional_cell_to_which_the_indices_refer": {"a_ang": 2.84}, "atoms": [{"element": "Al", "neighbours_ang": "8 Fe at 2.459, 6 Al at 2.840", "bader_charge_e": 1.94}, {"element": "Fe", "neighbours_ang": "8 Al at 2.459, 6 Fe at 2.840", "bader_charge_e": -1.94}]}, "rigid_opening_r2SCAN": {"columns": ["opening_ang", "energy_J_per_m2", "traction_GPa"], "rows": ["0 | 0.0 | 0.02", "0.15 | 0.167 | 20.4", "0.3 | 0.567 | 31.9", "0.45 | 1.094 | 37.6", "0.6 | 1.677 | 39.6", "0.65 | 1.875 | 39.8", "0.8 | 2.468 | 38.8", "1.05 | 3.386 | 34.1", "1.4 | 4.434 | 25.6", "1.9 | 5.462 | 16.1", "2.6 | 6.27 | 7.84", "3.6 | 6.718 | 2.19", "apart | 6.874 | –"]}, "starts_on_the_coarser_mesh_r2SCAN": [{"start": "the rigid cut", "work_J_per_m2": 6.59, "ended": "as the one given"}, {"start": "the rigid cut", "cut": {"bonds_broken_in_the_cell": "12 Fe–Al of 2.46 Å, 3 Al–Al of 2.84 Å, 3 Fe–Fe of 2.84 Å", "outermost_atoms": "1 Fe on the upper face and 1 Al on the lower", "shape": "the sides interlock by 0.82 Å"}, "work_J_per_m2": 9.32}, {"start": "the potential's lowest", "cut": {"bonds_broken_in_the_cell": "12 Fe–Al of 2.46 Å, 3 Al–Al of 2.84 Å, 3 Fe–Fe of 2.84 Å", "outermost_atoms": "1 Fe on the upper face and 1 Al on the lower", "shape": "the sides interlock by 0.82 Å"}, "work_J_per_m2": 6.74}, {"start": "a shake of the best", "work_J_per_m2": 6.59}, {"start": "the potential's lowest", "cells": 2, "cut": "another, which is stepped", "work_J_per_m2": 5.75}, {"start": "the potential's lowest", "cells": 2, "cut": "another, which is stepped", "work_J_per_m2": 5.59, "ended": "as the one given"}], "relaxed_slab_r2SCAN": {"work_function_eV": {"upper_face": 4.7, "lower_face": 4.75}, "outermost_atoms_of_the_upper_face": [{"element": "Fe", "depth_ang": 0.0, "moved_outwards_ang": -0.26, "moved_sideways_ang": 0.0, "neighbours_ang": "1 Al at 2.292, 3 Al at 2.387, 3 Fe at 2.605", "bader_charge_e": -1.21}, {"element": "Al", "depth_ang": 0.57, "moved_outwards_ang": 0.0, "moved_sideways_ang": 0.0, "neighbours_ang": "3 Fe at 2.387, 3 Fe at 2.400, 1 Fe at 2.461, 3 Al at 2.889", "bader_charge_e": 1.67}, {"element": "Fe", "depth_ang": 1.19, "moved_outwards_ang": 0.2, "moved_sideways_ang": 0.0, "neighbours_ang": "3 Al at 2.400, 3 Al at 2.569, 3 Fe at 2.605, 1 Al at 2.628, 3 Fe at 2.962", "bader_charge_e": -1.21}, {"element": "Al", "depth_ang": 2.29, "moved_outwards_ang": -0.09, "moved_sideways_ang": 0.0, "neighbours_ang": "1 Fe at 2.292, 1 Fe at 2.382, 3 Fe at 2.433, 3 Fe at 2.569, 3 Al at 2.774, 3 Al at 2.889", "bader_charge_e": 1.96}], "outermost_atoms_of_the_lower_face": [{"element": "Al", "depth_ang": 0.0, "moved_outwards_ang": -0.04, "moved_sideways_ang": 0.0, "neighbours_ang": "1 Fe at 2.415, 3 Fe at 2.450, 3 Al at 2.831", "bader_charge_e": 1.18}, {"element": "Fe", "depth_ang": 0.79, "moved_outwards_ang": -0.01, "moved_sideways_ang": 0.0, "neighbours_ang": "4 Al at 2.451, 3 Al at 2.464, 3 Fe at 2.830", "bader_charge_e": -1.99}, {"element": "Al", "depth_ang": 1.62, "moved_outwards_ang": -0.02, "moved_sideways_ang": 0.0, "neighbours_ang": "1 Fe at 2.439, 3 Fe at 2.450, 3 Fe at 2.464, 6 Al at 2.830", "bader_charge_e": 1.83}, {"element": "Fe", "depth_ang": 2.41, "moved_outwards_ang": 0.01, "moved_sideways_ang": 0.0, "neighbours_ang": "1 Al at 2.415, 4 Al at 2.452, 3 Al at 2.463, 3 Fe at 2.830, 3 Fe at 2.845", "bader_charge_e": -1.98}], "structure": {"cell_ang": [[4.016, 0.0, 0.0], [2.008, 3.478, 0.0], [0.0, 0.0, 28.1]], "atoms_ang": ["Al -2.008 -1.159 6.289", "Fe 2.008 1.159 7.080", "Al 0.000 0.000 7.913", "Fe 4.016 2.319 8.703", "Al 2.008 1.159 9.533", "Fe 6.024 3.478 10.352", "Al 4.016 2.319 11.160", "Fe 8.032 4.638 11.989", "Al 6.024 3.478 12.808", "Fe 10.041 5.797 13.628", "Al 8.032 4.638 14.448", "Fe 12.049 6.956 15.268", "Al 10.041 5.797 16.088", "Fe 14.057 8.116 16.896", "Al 12.049 6.956 17.756", "Fe 16.065 9.275 18.542", "Al 14.057 8.116 19.278", "Fe 18.073 10.434 20.385", "Al 16.065 9.275 21.002", "Fe 20.081 11.594 21.571"]}}, "slab_in_the_wider_cell_r2SCAN": {"cell": "4.02 × 6.96 Å", "sort": "a stepped cut, which shares the atoms otherwise between the sides", "work_function_eV": 4.75, "outermost_atoms_of_either_face": [{"element": "Fe", "depth_ang": 0.0, "neighbours_ang": "1 Al at 2.190, 2 Fe at 2.342, 1 Fe at 2.355, 2 Al at 2.481, 1 Al at 2.529", "bader_charge_e": -1.12}, {"element": "Al", "depth_ang": 0.01, "neighbours_ang": "2 Fe at 2.344, 2 Fe at 2.481, 1 Fe at 2.496, 1 Fe at 2.681, 1 Al at 2.725", "bader_charge_e": 1.49}, {"element": "Al", "depth_ang": 0.23, "neighbours_ang": "2 Fe at 2.447, 1 Fe at 2.529, 2 Fe at 2.628, 2 Al at 2.743", "bader_charge_e": 1.17}, {"element": "Fe", "depth_ang": 0.78, "neighbours_ang": "2 Fe at 2.342, 1 Al at 2.496, 2 Al at 2.598, 2 Al at 2.628, 1 Al at 2.750, 1 Al at 2.765, 1 Fe at 2.816", "bader_charge_e": -0.78}, {"element": "Fe", "depth_ang": 1.02, "neighbours_ang": "2 Al at 2.344, 1 Fe at 2.355, 1 Al at 2.449, 1 Al at 2.471, 1 Al at 2.535, 2 Al at 2.558, 2 Fe at 2.771, 1 Fe at 2.947", "bader_charge_e": -2.08}], "structure": {"cell_ang": [[4.016, 0.0, 0.0], [0.0, 6.956, 0.0], [0.0, 0.0, 28.9]], "atoms_ang": ["Al 0.023 -0.331 6.809", "Al 2.028 3.645 7.025", "Fe -1.984 1.126 6.798", "Fe -1.986 5.961 7.820", "Al -1.992 1.182 8.987", "Al 0.018 4.600 8.632", "Fe -3.994 2.043 7.581", "Fe -4.001 6.914 9.474", "Al -4.003 2.321 10.317", "Al -1.996 5.794 10.349", "Fe -6.009 3.518 9.467", "Fe -6.015 8.133 11.251", "Al -6.019 3.501 11.966", "Al -4.011 6.940 11.959", "Fe -8.023 4.631 11.133", "Fe -8.032 9.275 12.808", "Al -8.032 4.638 13.628", "Al -6.024 8.116 13.628", "Fe -10.040 5.797 12.808", "Fe -10.040 10.435 14.448", "Al -10.040 5.797 15.267", "Al -8.032 9.275 15.267", "Fe -12.048 6.956 14.448", "Fe -12.048 11.594 16.087", "Al -12.054 6.934 16.929", "Al -10.046 10.451 16.936", "Fe -14.056 8.116 16.087", "Fe -14.066 12.760 17.762", "Al -14.069 8.114 18.578", "Al -12.060 11.597 18.546", "Fe -16.073 9.258 17.644", "Fe -16.080 13.874 19.428", "Al -16.081 9.252 19.908", "Al -14.074 12.791 20.263", "Fe -18.088 10.477 19.421", "Fe -18.095 15.349 21.314", "Al -18.095 10.766 22.087", "Al -16.084 13.746 21.870", "Fe -20.103 11.430 21.075", "Fe -20.105 16.265 22.097"]}}, "run_times": ["r²SCAN relaxation of the crystal, in VASP (2 atoms): 141 s on 16 vCPUs (AMD EPYC).", "a search of cuts and their faces on the learned potential PET-MAD, 2 runs (20 atoms): 302 to 304 s each on 16 vCPUs (AMD EPYC).", "r²SCAN relaxation of a slab, in VASP, 3 runs (20 atoms): 1,540 to 3,221 s each on 16 vCPUs (AMD EPYC).", "r²SCAN relaxation of a slab, from a shake, in VASP (20 atoms): 2,812 s on 16 vCPUs (Intel Xeon).", "r²SCAN single point of a slab, in VASP, 4 runs (20 atoms): 503 to 4,835 s each on 16 vCPUs (AMD EPYC, Intel Xeon).", "r²SCAN single point of the closed cell, in VASP (20 atoms): 517 s on 16 vCPUs (AMD EPYC).", "r²SCAN single point of a partly opened cut, in VASP, 11 runs (20 atoms): 849 to 1,609 s each on 16 vCPUs (AMD EPYC, Intel Xeon).", "PBEsol relaxation of the crystal, in VASP (2 atoms): 16 s on 16 vCPUs (Intel Xeon).", "PBEsol single point of the closed cell, in VASP (20 atoms): 325 s on 16 vCPUs (AMD EPYC).", "PBEsol single point of a slab, in VASP, 2 runs (20 atoms): 474 to 629 s each on 16 vCPUs (AMD EPYC).", "PBEsol single point of a partly opened cut, in VASP (20 atoms): 405 s on 16 vCPUs (AMD EPYC).", "RPBE relaxation of the crystal, in VASP (2 atoms): 35 s on 16 vCPUs (AMD EPYC).", "RPBE single point of the closed cell, in VASP (20 atoms): 421 s on 16 vCPUs (AMD EPYC).", "RPBE single point of a slab, in VASP, 2 runs (20 atoms): 478 to 541 s each on 16 vCPUs (AMD EPYC).", "RPBE single point of a partly opened cut, in VASP (20 atoms): 311 s on 16 vCPUs (AMD EPYC).", "r²SCAN+rVV10 single point of the closed cell, in VASP (20 atoms): 702 s on 16 vCPUs (AMD EPYC).", "r²SCAN+rVV10 single point of a slab, in VASP, 2 runs (20 atoms): 1,194 to 1,241 s each on 16 vCPUs (AMD EPYC).", "r²SCAN+rVV10 single point of a partly opened cut, in VASP (20 atoms): 1,068 s on 16 vCPUs (AMD EPYC).", "a search of faces in a wider cell on the learned potential PET-MAD, 4 runs (40 atoms): 342 to 844 s each on 16 vCPUs (AMD EPYC, Intel Xeon).", "r²SCAN relaxation of a slab, in VASP, 6 runs (40 atoms): 3,052 to 9,706 s each on 32 vCPUs (AMD EPYC, Intel Xeon).", "r²SCAN single point of a slab, in VASP, 2 runs (40 atoms): 3,218 to 4,047 s each on 32 vCPUs (AMD EPYC, Intel Xeon).", "PBEsol single point of a slab, in VASP, 2 runs (40 atoms): 2,131 to 2,894 s each on 32 vCPUs (AMD EPYC).", "RPBE single point of a slab, in VASP, 2 runs (40 atoms): 2,436 to 3,058 s each on 32 vCPUs (AMD EPYC, Intel Xeon).", "r²SCAN+rVV10 single point of a slab, in VASP, 2 runs (40 atoms): 2,557 to 5,564 s each on 32 vCPUs (AMD EPYC).", "r²SCAN phonons and stiffness of the unstrained crystal, in VASP (32 atoms): 2,928 s on 32 vCPUs (AMD EPYC)."]}